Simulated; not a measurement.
{"formula": "Fe4CoNi", "space_group": "C2/m", "property": "magnetocrystalline anisotropy and orbital moments", "method": {"name": "r²SCAN with spin–orbit coupling, in the projected form, by second variation, summed by tetrahedra, without the spins' canting", "program": "dft", "known_error": "On 20 ferromagnetic metals in our tests, given their measured structures and orders, it had the measured easy direction for 16 and the anisotropy constant within a factor of two for 10, but another order can reverse its sign. r²SCAN has no unique form for spins that can tilt. On 60 random magnets with small cells, in the DFT code but with smearing, older PAW data and coarser k-meshes, the spin–orbit part in its multicollinear form, which we trust less, differed from the projected form's by a median of 21%, and had the other sign for 6."}, "notes": ["The anisotropy field is 2K/M, the magnetic hardness is √(K/μ₀M²), and the bound on the energy product is for a coercivity as large as that field.", "The anisotropy is for 0 K, and includes the dipolar energy. We haven't tested the orbital moments against measurements.", "An element's sites are numbered as they come in the structure.", "The remaining notes are on the crystal's structure and ground state.", "r²SCAN puts the magnetic metals Cr, Fe and Co too low in energy beside many of their compounds, so one that has been made can seem unstable, most of all where that element is among its competing phases.", "r²SCAN can give a metal moments that are too large, or that the real one lacks, and can choose the wrong order."], "values": {"anisotropy_constant_MJ_per_m3": 0.34, "anisotropy_energy_meV_per_magnetic_atom": 0.025, "easy_axis": "c", "hard_axis": "b", "direction_is_clear_of_the_k_point_error": true, "anisotropy_field_T": 0.36, "magnetic_hardness_parameter": 0.27, "bound_on_the_energy_product_kJ_per_m3": 577, "spin_magnetisation_T": 2.38, "orbital_moments_μB": {"spins along c": {"Fe1": 0.052, "Fe2": 0.052, "Co": 0.068, "Ni": 0.059}, "spins along [201]": {"Fe1": 0.055, "Fe2": 0.054, "Co": 0.064, "Ni": 0.059}}}, "structure": {"cell": {"a": 9.08, "b": 2.877, "c": 5.581, "beta": 107.91}, "sites": [["Fe", "4i", 0.3343, 0, 0.6693], ["Fe", "4i", 0.3354, 0, 0.1658], ["Co", "2a", 0, 0, 0], ["Ni", "2c", 0, 0, 0.5]], "relaxed_in": "r²SCAN", "starting_structure": "a calculated one from the Alexandria database"}, "ground_state": {"method": "r²SCAN", "program": "dft", "energy_above_hull_meV_per_atom": 29, "magnetic_order": "ferromagnetic"}, "notes_on_the_results": {"notes": ["Spin–orbit coupling is added to the collinear state by second variation. In r²SCAN the spin moments within atomic spheres are Fe1 2.98, Fe2 2.97, Co 1.97, Ni 0.98 μB. The magnetic atoms are taken to be those of Fe1, Fe2, Co and Ni.", "The easiest direction is c. Spins along [201] cost 0.0245 meV per magnetic atom more, and along b, the hardest, 0.0301. The barrier between the first two is K = 0.340 MJ/m³, to within about 0.022 from the k-points and how they are summed.", "In meV per magnetic atom, the energy along [201] less that along c is made of +0.0186 from spin–orbit coupling in second variation with smearing, +0.0030 from removing the smearing and +0.0029 from the dipolar fields between the atoms (without a sample's shape). Half the change in each element's spin–orbit energy is Fe −0.0057, Co +0.0111, Ni +0.0125. That splits what two elements cause together equally between them, and would add up to the first part if second order were exact.", "Orbital moments are means over a site's atoms, projected on orthogonalised (Löwdin) atomic orbitals, in second variation, and positive where parallel to the atom's spin.", "The dipolar part is summed over the spin density of the run without spin–orbit coupling. It leaves out each atom's field on itself, taking an atom to be all the points that lie nearest to it. With touching spheres as the atoms, it would be +0.0027 meV per magnetic atom, in place of +0.0029.", "In its projected form, r²SCAN sees the spin density only along the direction that is being tested, so a tilt of the spins away from that direction has no exchange field. Symmetry lets the spins cant when they lie along some of these directions. The projected form leaves out the energy of that canting, which can exceed the whole anisotropy, and reverse its sign.", "The finest k-mesh has 4,800 points. The directions' energies are summed on it by tetrahedra, which have no smearing but converge more slowly with the k-mesh. The density, the spin and orbital moments and the elements' shares have a Gaussian smearing of 0.1 eV. The PAW data and the cutoff, of 561 eV, are the defaults of the DFT code."]}, "run_times": {"this_property": ["r²SCAN single point (6 atoms, 600 k-points, spin-polarised): 65 s on 4 vCPUs (Intel Xeon).", "NumPy and SciPy, dipolar sum over the spin density: 5 s on 4 vCPUs (Intel Xeon).", "r²SCAN single point with force-theorem magnetic anisotropy, continued from the converged state (6 atoms, 600 k-points, 4,800-point k-mesh for the non-self-consistent bands, spin-polarised): 11 min on 4 vCPUs (Intel Xeon).", "Together these used 49 vCPU-minutes."]}}